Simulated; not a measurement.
{"formula": "AlH2P3O10·2H2O", "space_group": "P2/c", "property": "effective masses", "method": {"name": "r²SCAN+rVV10 without spin–orbit coupling or phonons, as the bare bands' conductivity masses, averaged over each edge's carriers at 300 K", "program": "The DFT code and BoltzTraP2 26.3.1", "known_error": "We have no test on bands as narrow as its holes', whose masses depend strongly on the functional, and whose real carriers often hop as small polarons, while in our tests the electrons' masses of 12 semiconductors were 8% off HSE06's."}, "notes": ["The layers lie in the bc plane.", "A carrier's mass is the harmonic mean over directions.", "The distance to the next band is the least at one k-point, among the states within 0.1 eV of the edge.", "The remaining notes are on the crystal's structure and ground state.", "A real form can lie above another if it is made at high pressure or temperature. DFT can also misrank two forms, as r²SCAN puts rutile above anatase, and hcp Co above bcc.", "The gap in r²SCAN+rVV10 is typically 20 to 30% too narrow, by our tests."], "values": {"electron_mass_mₑ": 0.52, "electron_masses_by_direction_mₑ": {"at 22° from [10−1]": 0.49, "along b": 0.53, "along [101]": 0.55}, "electron_mass_within_layers_mₑ": 0.53, "electron_density_of_states_mass_mₑ": 0.52, "effective_density_of_conduction_states_at_300_K_per_cm3": 9.3e+18, "conduction_bottom_at": "Γ", "distance_to_the_next_conduction_band_eV": 1.11, "hole_mass_mₑ": 4.2, "hole_masses_by_direction_mₑ": {"at 3° from c": 2.2, "along b": 4.9, "at 3° from the normal to the bc plane": 25}, "hole_mass_within_layers_mₑ": 3.0, "hole_density_of_states_mass_mₑ": 6.1, "effective_density_of_valence_states_at_300_K_per_cm3": 3.8e+20, "valence_top_at": "Γ", "distance_to_the_next_valence_band_eV": 0.03}, "structure": {"cell": {"a": 7.781, "b": 4.854, "c": 11.622, "beta": 96.88}, "sites": [["Al", "2a", 0, 0, 0], ["H", "4g", 0.2995, 0.0876, 0.3762], ["H", "4g", 0.4946, 0.3707, 0.1339], ["H", "4g", 0.4755, 0.0565, 0.8627], ["P", "2e", 0, 0.759, 0.25], ["P", "4g", 0.2244, 0.4949, 0.0968], ["O", "4g", 0.0711, 0.0807, 0.8548], ["O", "4g", 0.1487, 0.4381, 0.718], ["O", "4g", 0.1429, 0.3091, 0.5062], ["O", "4g", 0.1917, 0.1953, 0.0723], ["O", "4g", 0.4206, 0.4493, 0.623], ["O", "4g", 0.4107, 0.1131, 0.3481]], "relaxed_in": "r²SCAN+rVV10", "starting_structure": "a measured one from the Crystallography Open Database"}, "ground_state": {"method": "r²SCAN+rVV10", "program": "dft", "energy_above_hull_meV_per_atom": 9, "magnetic_order": "none"}, "notes_on_the_results": {"notes": ["The remaining notes are on the crystal's structure and ground state.", "The crystal lies 9 meV per atom above another structure of this formula, one built by analogy with a form of ScH₆P₃O₁₂, in space group R3c."]}, "run_times": {"this_property": ["r²SCAN+rVV10 single point with band energies, 7 runs (44 atoms, 24 k-points): from 10 s (bands at 1 k-point) to 44 s (bands at 320 k-points) on 16 vCPUs (AMD EPYC), summing to 2.9 min.", "BoltzTraP2, band interpolation and Boltzmann transport (44 atoms, 10 bands, 503 irreducible k-points): 18 s on 4 vCPUs (Intel Xeon).", "Together these used 47 vCPU-minutes."]}}